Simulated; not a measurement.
{"formula": "C14H17N3O3", "space_group": "P-1", "property": "band gap", "method": {"name": "HSE06, without phonons or spin–orbit coupling, but for the values that name the coupling", "program": "dft", "known_error": ""}, "notes": ["Coordinates of k are in the reciprocal axes of the conventional cell."], "values": {"band_gap_eV": 2.42, "gap_type": "indirect, but nearly direct", "valence_top_at": "zone-boundary point k = (0.5, 0.5, 0.5)", "conduction_bottom_at": "zone-boundary point k = (0, 0.5, 0.5)", "least_direct_gap_eV": 2.43, "least_direct_gap_at": "zone-boundary point k = (0, 0.5, 0.5)", "band_gap_with_spin_orbit_eV": 2.42}, "structure": {"cell": {"a": 6.99, "b": 9.62, "c": 10.08, "alpha": 68.04, "beta": 78.22, "gamma": 79.71}, "sites": [["C", "2i", -0.0196, 0.3006, 0.4382], ["C", "2i", 0.0605, 0.0247, 0.663], ["C", "2i", 0.1329, 0.9067, 0.3469], ["C", "2i", 0.1032, 0.8837, 0.7829], ["C", "2i", 0.1683, 0.7714, 0.4575], ["C", "2i", 0.1583, 0.282, 0.8736], ["C", "2i", 0.1819, 0.6289, 0.0286], ["C", "2i", 0.1718, 0.2331, 0.4479], ["C", "2i", 0.2113, 0.0972, 0.5583], ["C", "2i", 0.2799, 0.6973, 0.1083], ["C", "2i", 0.3021, 0.6418, 0.8818], ["C", "2i", 0.3156, 0.8606, 0.0197], ["C", "2i", 0.3102, 0.8084, 0.7922], ["C", "2i", 0.4178, 0.8799, 0.8656], ["H", "2i", 0.0514, 0.594, 0.6471], ["H", "2i", 0.1228, 0.1999, 0.8332], ["H", "2i", 0.1223, 0.4236, 0.0655], ["H", "2i", 0.1595, 0.3913, 0.7873], ["H", "2i", 0.1907, 0.6877, 0.2132], ["H", "2i", 0.1759, 0.9336, 0.0166], ["H", "2i", 0.2525, 0.9597, 0.2684], ["H", "2i", 0.2354, 0.5867, 0.8284], ["H", "2i", 0.3042, 0.2458, 0.9049], ["H", "2i", 0.2898, 0.2889, 0.369], ["H", "2i", 0.3627, 0.0485, 0.5646], ["H", "2i", 0.3893, 0.82, 0.6839], ["H", "2i", 0.4041, 0.8993, 0.0738], ["H", "2i", 0.4192, 0.6271, 0.131], ["H", "2i", 0.4249, 0.9998, 0.8026], ["H", "2i", 0.4504, 0.5856, 0.8965], ["H", "2i", 0.4305, 0.175, 0.1332], ["O", "2i", 0.1627, 0.4784, 0.1186], ["O", "2i", 0.4076, 0.6003, 0.5784], ["O", "2i", 0.4958, 0.7461, 0.3583], ["N", "2i", 0.0191, 0.2933, 0.9998], ["N", "2i", 0.0423, 0.1632, 0.1166], ["N", "2i", 0.3716, 0.7007, 0.4652]], "relaxed_in": "r²SCAN+rVV10", "starting_structure": "a measured one from the Crystallography Open Database"}, "ground_state": {"method": "r²SCAN+rVV10", "program": "dft", "energy_above_hull_meV_per_atom": 279, "band_gap_eV": 1.56, "magnetic_order": "none"}, "notes_on_the_results": {"notes": ["Spin–orbit coupling doesn't change the gap in r²SCAN on this structure, and so is taken not to change HSE06's.", "The remaining notes are on the crystal's structure and ground state.", "Its volume ends 8% smaller than in the measured structure from which it began. The calculation leaves out thermal and zero-point expansion."]}, "run_times": {"this_property": ["HSE06 single point with band energies (74 atoms, 18 k-points, bands at 6 k-points): 71 s on 32 vCPUs (Intel Xeon).", "r²SCAN single point, 2 runs (74 atoms): 13 s (72 k-points) and 19 s (18 k-points) on 16 vCPUs.", "r²SCAN single point with band energies, 2 runs (74 atoms, 18 k-points): 19 s (bands at 30 k-points) and 43 s (bands at 77 k-points) on 16 vCPUs (Intel Xeon).", "r²SCAN+SOC single point with band energies (74 atoms, 18 k-points, with a search for the band edges over many further k-points): 24 s on 16 vCPUs (Intel Xeon).", "Together these used 69 vCPU-minutes.", "Of these, the runs added for a study of the band edges with spin–orbit coupling (methods run: r²SCAN, r²SCAN+SOC) used 31 vCPU-minutes.", "A calculation may also rest on runs that weren't added for it."]}}